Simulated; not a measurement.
{"material": "amorphous SiO₂/largely crystalline HfO₂ with an oxide layer of 50% Hg and 50% Ta", "family": "dipole layers between amorphous silica and largely crystalline hafnia", "design": {"dopant": "Hg", "codopant": "Ta", "share": 50}, "added_cations_1e14_per_cm2": {"Hg": 3.63, "Ta": 3.63}, "method": "Learned potentials made this structure. NEP89 quenched the two films, and PET-MAD relaxed them, and then, with every mass set to 25 u, melted the middle of the stack at 5000 K, held it at 3200 K for 4.5 ps, cooled it to 1400 K in 9 ps and then to 100 K, and relaxed it. r²SCAN at 500 eV (PAW, Γ point, dipole correction) then relaxed it for up to 12 steps, towards 0.12 eV/Å. Atoms tagged 0 stayed where the potentials put them, and those tagged 2 moved as one body. The undoped stacks' and crystalline oxides' values were calculated beforehand in the DFT code, with the same PAW files. A threshold shift is the vacuum step of a blank, which is the same stack with a layer of HfO₂, less this stack's.", "check_against_measurements": "This method missed its check: for six elements, differences between mean shifts were 0.32 V off, where 0.25 was allowed and predicting no change gives 0.44. That supports a large change's direction, and not its size. The other quantities are unchecked. No measured shift was compared for Hg.", "limits": "There is no silicon channel, gate metal or fixed charge, and the layer was put at the interface by hand. The potentials have no explicit long-range electrostatics. PET-MAD's energies favour large dipoles more than r²SCAN's do, so it probably exaggerates differences between layers. The slab's free faces can set its gap. The melt's height is fixed by an assumed volume for each oxide, which the added thickness mostly repeats.", "note": "This is one small glass. Its step scatters from glass to glass by 0.6 to 1.2 V, depending on the layer, so only the mean of many is a prediction. A state's shares are as the DFT code divides it among the atoms, and another division would give other shares.", "zero_of_the_shifts": "The blank only adds HfO₂ to HfO₂, which should shift nothing, yet its vacuum step lies 0.26 ± 0.05 V from that of the stack with no layer, for an unknown cause. So the zero of these shifts is unsure by about that much, and those from the blank were mostly more negative than the measured ones.", "r2SCAN": {"vacuum_step_hafnia_less_silica_eV": 1.018, "slab_gap_eV": 0.709, "highest_filled_state_shares": {"O": 0.95, "Si": 0.0, "Hf": 0.05, "Ta": 0.0, "Hg": 0.0}, "lowest_empty_state_shares": {"O": 0.5, "Si": 0.05, "Hf": 0.0, "Ta": 0.0, "Hg": 0.45}, "threshold_shift_V": -2.635, "largest_force_left_eV_per_angstrom": 0.126, "dopants": {"Hg": {"effective_coordination_number": 2.56, "oxygen_bond_angstrom": 2.074, "share_of_its_oxygens_on_Si": 0.78, "share_of_its_oxygens_on_Hf": 0.22}, "Ta": {"effective_coordination_number": 5.19, "oxygen_bond_angstrom": 1.951, "share_of_its_oxygens_on_Si": 0.2, "share_of_its_oxygens_on_Hf": 0.75}}, "Si_O_Si_bridges": 43, "oxygens_on_one_Si": 10, "O_O_bonds": 0}, "structure_from_the_learned_potentials": {"cell_angstrom": [10.5, 10.5, 29.0], "elements": "O O O O Si O Si O O O O O Si O O Si Si Si O Si Si O O O Si O Si O O Si O O O Si O O O O O Si Si O O Si O O O O O Si Si O O O O O O Si Si O Si O O O Si Si O O Si O O Si O O Hf Hf O O O O O O O O O Hf Hf O Hf O Hf Hf Hf Hf O O Hf O Hf O O O O O O O O Hf Hf O Hf Hf Hf O O O Hf O O O O O O Hf O Hf O O O O O O Hf Hf O O O Hf O O O O Hf Hf O Ta O Hg Ta O O O O O Ta O O Hg O Ta O O O O Hg Hg", "tags": "1011000011011110101110010000111011011111000100010111010000001110010100101121121211222112121112222122121112122222112222212112111112122121111222121111111111111111111111", "positions_angstrom": [[3.599, 7.618, 10.609], [8.443, 6.073, 7.726], [6.77, 3.461, 10.772], [2.206, 9.552, 11.641], [9.724, 2.888, 8.207], [2.887, 0.908, 7.912], [4.263, 3.494, 6.879], [10.034, 6.24, 5.716], [0.549, 9.693, 9.956], [4.585, 1.854, 14.114], [4.219, 4.968, 6.213], [10.192, 6.705, 9.978], [3.473, 1.785, 9.154], [5.379, 5.681, 9.93], [4.714, 6.736, 14.419], [7.697, 0.242, 5.737], [0.106, 2.713, 12.416], [8.454, 5.959, 6.093], [8.157, 9.166, 12.287], [2.346, 4.962, 11.981], [6.004, 5.831, 14.033], [3.634, 6.554, 8.074], [2.22, 6.694, 5.91], [9.157, 3.164, 11.809], [1.938, 1.7, 6.825], [7.77, 4.581, 5.502], [6.352, 8.117, 5.996], [4.83, 7.526, 5.852], [7.946, 5.623, 10.23], [7.087, 10.055, 11.488], [0.422, 1.179, 11.835], [3.028, 2.708, 6.123], [8.909, 8.75, 8.796], [9.179, 5.719, 9.153], [8.655, 2.882, 7.02], [8.928, 2.11, 9.427], [7.2, 6.654, 14.756], [3.445, 4.416, 13.017], [2.311, 1.423, 10.271], [8.112, 2.474, 10.804], [7.491, 9.409, 8.38], [9.236, 10.458, 5.293], [0.541, 7.594, 7.811], [3.47, 7.664, 14.863], [6.641, 9.567, 5.264], [3.904, 3.24, 8.472], [10.012, 4.357, 8.842], [7.57, 1.112, 11.462], [6.643, 8.289, 7.579], [3.86, 6.183, 9.678], [6.569, 5.102, 10.894], [1.882, 6.586, 12.215], [7.672, 0.173, 7.371], [6.849, 9.682, 9.84], [0.144, 10.117, 7.578], [0.609, 8.67, 5.409], [5.844, 3.1, 6.708], [0.024, 8.908, 8.659], [0.727, 7.261, 6.21], [7.322, 1.73, 5.185], [1.354, 0.248, 10.911], [1.114, 3.898, 11.932], [2.885, 5.12, 10.407], [1.306, 0.767, 5.653], [0.179, 10.134, 5.948], [2.669, 8.008, 12.041], [0.671, 2.4, 7.626], [6.352, 5.66, 12.399], [3.73, 6.478, 6.477], [7.495, 7.1, 5.45], [5.607, 9.955, 12.081], [7.357, 3.101, 6.091], [6.141, 8.613, 17.727], [1.951, 3.846, 15.124], [7.49, 7.104, 23.387], [1.188, 3.577, 19.729], [3.674, 8.63, 16.129], [8.638, 1.854, 23.815], [7.969, 0.25, 18.2], [8.964, 3.606, 22.002], [7.694, 8.766, 19.819], [10.478, 8.926, 20.19], [3.387, 5.35, 23.813], [0.99, 3.601, 21.809], [0.951, 8.854, 23.768], [1.38, 0.002, 19.671], [9.063, 1.917, 18.653], [8.639, 8.852, 23.815], [6.594, 3.743, 19.72], [6.238, 3.606, 21.803], [4.062, 8.991, 18.108], [5.556, 0.815, 15.756], [1.134, 6.993, 19.665], [7.49, 3.604, 23.389], [3.393, 8.858, 23.812], [6.197, 8.856, 23.756], [4.829, 8.856, 22.282], [6.28, 9.506, 15.289], [10.081, 8.855, 22.293], [3.392, 1.855, 23.811], [3.749, 4.978, 16.396], [3.709, 3.604, 21.994], [10.034, 7.192, 18.418], [5.659, 4.354, 14.583], [4.506, 7.008, 18.414], [3.714, 7.105, 22.002], [2.395, 1.818, 19.988], [4.829, 1.856, 22.282], [7.493, 0.103, 23.388], [0.948, 1.856, 23.77], [10.081, 1.855, 22.294], [2.243, 3.603, 23.392], [6.499, 0.086, 19.62], [10.481, 0.205, 18.252], [8.962, 7.107, 21.997], [6.192, 5.355, 23.759], [2.243, 7.104, 23.393], [6.24, 7.103, 21.8], [0.992, 7.107, 21.808], [7.65, 5.495, 19.813], [3.712, 0.107, 21.995], [2.571, 3.433, 18.201], [7.914, 3.566, 18.139], [2.247, 0.104, 23.394], [2.394, 5.298, 20.083], [6.378, 7.151, 19.436], [4.984, 1.655, 20.099], [10.337, 1.886, 20.219], [5.244, 0.486, 17.847], [0.945, 5.359, 23.76], [5.078, 3.531, 18.406], [8.635, 5.357, 23.812], [4.826, 5.354, 22.284], [3.772, 5.172, 18.558], [6.197, 1.857, 23.756], [5.078, 9.032, 20.044], [10.32, 5.268, 20.084], [9.105, 5.302, 18.258], [10.18, 5.4, 16.353], [8.965, 0.104, 22.003], [0.991, 0.103, 21.813], [6.24, 0.104, 21.802], [9.213, 9.08, 18.485], [10.077, 5.358, 22.288], [10.38, 3.506, 18.193], [7.155, 8.02, 16.171], [8.803, 8.716, 16.466], [4.469, 9.572, 10.145], [1.502, 5.402, 16.149], [2.355, 8.622, 19.323], [2.835, 0.247, 18.152], [4.036, 2.222, 16.386], [7.119, 1.854, 15.826], [5.164, 5.351, 20.156], [3.795, 1.925, 18.531], [1.922, 6.147, 17.846], [3.271, 8.451, 13.445], [8.785, 2.249, 14.911], [4.806, 1.235, 9.904], [3.87, 3.644, 15.026], [7.457, 6.574, 17.602], [10.49, 2.579, 14.0], [7.569, 1.897, 20.051], [2.062, 6.827, 15.057], [4.839, 1.73, 12.097], [9.186, 7.766, 11.361]]}, "structure_after_r2SCAN": {"cell_angstrom": [10.5, 10.5, 29.0], "elements": "O O O O Si O Si O O O O O Si O O Si Si Si O Si Si O O O Si O Si O O Si O O O Si O O O O O Si Si O O Si O O O O O Si Si O O O O O O Si Si O Si O O O Si Si O O Si O O Si O O Hf Hf O O O O O O O O O Hf Hf O Hf O Hf Hf Hf Hf O O Hf O Hf O O O O O O O O Hf Hf O Hf Hf Hf O O O Hf O O O O O O Hf O Hf O O O O O O Hf Hf O O O Hf O O O O Hf Hf O Ta O Hg Ta O O O O O Ta O O Hg O Ta O O O O Hg Hg", "tags": "1011000011011110101110010000111011011111000100010111010000001110010100101121121211222112121112222122121112122222112222212112111112122121111222121111111111111111111111", "positions_angstrom": [[3.605, 7.595, 10.509], [8.443, 6.073, 7.726], [6.874, 3.477, 10.7], [2.146, 9.411, 11.75], [9.724, 2.888, 8.207], [2.887, 0.908, 7.912], [4.263, 3.494, 6.879], [10.034, 6.24, 5.716], [0.612, 9.662, 9.941], [4.647, 1.681, 13.869], [4.219, 4.968, 6.213], [10.243, 6.702, 9.965], [3.527, 1.744, 9.143], [5.402, 5.637, 9.835], [5.207, 6.737, 14.565], [7.697, 0.242, 5.737], [0.214, 2.698, 12.406], [8.454, 5.959, 6.093], [8.342, 9.242, 12.258], [2.488, 4.891, 11.895], [6.32, 5.736, 13.92], [3.634, 6.554, 8.074], [2.22, 6.694, 5.91], [9.292, 3.193, 11.747], [1.938, 1.7, 6.825], [7.77, 4.581, 5.502], [6.352, 8.117, 5.996], [4.83, 7.526, 5.852], [7.97, 5.681, 10.176], [7.215, 10.087, 11.503], [0.486, 1.148, 11.824], [3.028, 2.708, 6.123], [8.914, 8.739, 8.772], [9.214, 5.737, 9.143], [8.655, 2.882, 7.02], [8.974, 2.074, 9.409], [7.674, 6.429, 14.463], [3.744, 4.377, 12.733], [2.446, 1.268, 10.309], [8.208, 2.494, 10.799], [7.491, 9.409, 8.38], [9.236, 10.458, 5.293], [0.541, 7.594, 7.811], [3.933, 7.713, 14.702], [6.641, 9.567, 5.264], [3.904, 3.24, 8.472], [10.012, 4.357, 8.842], [7.669, 1.148, 11.479], [6.643, 8.289, 7.579], [3.884, 6.152, 9.634], [6.609, 5.109, 10.808], [1.974, 6.493, 12.199], [7.672, 0.173, 7.371], [6.922, 9.719, 9.851], [0.144, 10.117, 7.578], [0.609, 8.67, 5.409], [5.844, 3.1, 6.708], [0.024, 8.908, 8.659], [0.727, 7.261, 6.21], [7.322, 1.73, 5.185], [1.41, 0.16, 10.967], [1.278, 3.81, 11.9], [2.87, 5.101, 10.283], [1.306, 0.767, 5.653], [0.179, 10.134, 5.948], [2.767, 7.893, 11.992], [0.671, 2.4, 7.626], [6.401, 5.739, 12.258], [3.73, 6.478, 6.477], [7.495, 7.1, 5.45], [5.742, 9.966, 12.095], [7.357, 3.101, 6.091], [6.579, 8.485, 17.389], [2.287, 3.801, 14.8], [7.966, 6.977, 23.069], [1.633, 3.474, 19.43], [4.158, 8.905, 15.766], [9.114, 1.728, 23.496], [8.407, 0.145, 17.855], [9.44, 3.479, 21.684], [8.136, 8.638, 19.472], [10.914, 8.812, 19.855], [3.864, 5.224, 23.494], [1.466, 3.475, 21.491], [1.427, 8.727, 23.449], [1.794, -0.093, 19.371], [9.526, 1.79, 18.333], [9.115, 8.726, 23.497], [7.035, 3.592, 19.388], [6.714, 3.48, 21.484], [4.488, 8.882, 17.912], [5.658, 0.422, 15.448], [1.544, 6.89, 19.381], [7.966, 3.478, 23.07], [3.87, 8.731, 23.493], [6.673, 8.729, 23.438], [5.306, 8.73, 21.963], [6.728, 9.311, 14.906], [10.557, 8.728, 21.974], [3.869, 1.728, 23.492], [4.089, 4.841, 16.141], [4.185, 3.478, 21.676], [10.446, 7.065, 18.115], [5.946, 4.221, 14.321], [4.924, 6.89, 18.03], [4.19, 6.978, 21.684], [2.867, 1.71, 19.72], [5.305, 1.73, 21.963], [7.969, -0.024, 23.07], [1.425, 1.729, 23.451], [10.557, 1.729, 21.976], [2.719, 3.476, 23.073], [6.977, -0.027, 19.303], [10.92, 0.078, 17.917], [9.438, 6.981, 21.678], [6.669, 5.228, 23.441], [2.719, 6.978, 23.074], [6.716, 6.976, 21.482], [1.468, 6.98, 21.49], [8.112, 5.346, 19.489], [4.189, -0.02, 21.676], [3.008, 3.329, 17.935], [8.343, 3.418, 17.784], [2.724, -0.023, 23.075], [2.847, 5.192, 19.807], [6.838, 7.008, 19.101], [5.485, 1.553, 19.776], [10.827, 1.739, 19.878], [5.638, 0.31, 17.554], [1.421, 5.232, 23.442], [5.505, 3.409, 18.087], [9.111, 5.23, 23.493], [5.303, 5.227, 21.965], [4.204, 5.058, 18.299], [6.673, 1.73, 23.437], [5.536, 8.912, 19.716], [10.774, 5.146, 19.765], [9.539, 5.171, 17.961], [10.602, 5.369, 16.021], [9.442, -0.022, 21.684], [1.468, -0.023, 21.494], [6.717, -0.023, 21.484], [9.652, 8.958, 18.142], [10.553, 5.231, 21.969], [10.82, 3.407, 17.873], [7.576, 7.866, 15.855], [9.222, 8.573, 16.136], [4.574, 9.533, 10.275], [1.909, 5.368, 15.881], [2.796, 8.496, 19.056], [3.244, 0.124, 17.891], [4.322, 2.05, 16.148], [7.105, 1.618, 15.399], [5.637, 5.249, 19.818], [4.221, 1.804, 18.267], [2.322, 6.02, 17.593], [3.773, 8.244, 13.159], [8.828, 2.121, 14.728], [4.92, 1.196, 9.755], [4.177, 3.475, 14.836], [7.877, 6.422, 17.287], [10.579, 2.604, 13.985], [8.058, 1.773, 19.731], [2.532, 6.906, 14.946], [4.927, 1.813, 11.893], [9.276, 7.742, 11.398]]}, "run_times": ["melt and quench of 2 cells with the learned potential PET-MAD, 64 runs (166 atoms): 2,967 to 5,848 s each on 4 vCPUs (AMD EPYC, Intel Xeon).", "r²SCAN relaxation, 120 runs (166 atoms): 178 to 1,209 s each on 16 vCPUs (AMD EPYC, Intel Xeon).", "HSE06 single point, 3 runs (166 atoms): 631 to 930 s each on 16 vCPUs (AMD EPYC, Intel Xeon)."]}